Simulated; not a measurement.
{"formula": "Cr3Ga", "space_group": "Pm-3n", "property": "relaxed structure and ground state", "method": {"name": "PBEsol", "program": "dft", "in_general": "The crystal is relaxed with density functional theory in a plane-wave PAW code, using PBEsol, a GGA functional, with spin. DFT starts from a learned potential's guess (PET-MAD or PET-OMat) where that lies near the starting structure, and from the starting structure too where the guess goes far. A few collinear magnetic orders are tried wherever a moment survives, and the relaxation keeps the starting symmetry unless such an order lowers it. All this is at 0 K, for perfectly ordered crystals, without zero-point energy, spin–orbit coupling, a Hubbard U or long-range dispersion forces."}, "values": {"volume_Å3_per_atom": 11.66, "density_g_per_cm3": 8.04, "formation_energy_eV_per_atom": -0.079, "band_gap_eV": 0.0, "magnetic_order": "none"}, "structure": {"cell": {"a": 4.535}, "sites": [["Cr", "6c", 0.25, 0, 0.5], ["Ga", "2a", 0, 0, 0]], "relaxed_in": "PBEsol", "starting_structure": "a measured one from the Crystallography Open Database", "before_relaxation": {"space_group": "Pm-3n", "cell": {"a": 4.652}, "sites": [["Cr", "6c", 0.25, 0, 0.5], ["Ga", "2a", 0, 0, 0]]}}, "measured": ["Measured at an unlisted temperature: a = 4.652 Å (Girgis, Journal of the Less-Common Metals 65, 1, 1979; COD 1524415). The relaxed volume is 7.4% smaller."], "notes_on_the_results": {"notes": ["Relaxed Cr₃Ga: space group Pm-3n, 8 atoms in the primitive cell, 11.66 Å³ per atom, 8.04 g/cm³", "Neighbours: Cr has 10 Cr (2 at 2.27 and 8 at 2.78 Å) and 4 Ga at 2.54 Å. Ga has 12 Cr at 2.54 Å [icosahedron]. The shortest Ga–Ga distance is 3.93 Å.", "Formation energy: −0.079 eV per atom, from bcc Cr (space group Im-3m) and α-Ga (space group Cmce).", "Magnetism: no moments. No lower state came from starting with parallel or opposed spins.", "Band gap (PBEsol): none, so it is a metal. The density of states at the Fermi level, averaged over about 0.1 eV, is 0.67 per eV per atom."]}, "run_times": {"this_calculation": ["PBEsol single point, 18 runs: from 5 s (8 atoms, 500 k-points, spin-polarised, light settings) to 53 s (16 atoms, 250 k-points, spin-polarised, light settings) on 4 vCPUs, summing to 6.0 min.", "PBEsol single point (16 atoms, 6×6×6 k-mesh, spin-polarised, light settings): 7 s on 16 vCPUs (AMD EPYC).", "PBEsol relaxation (8 atoms, 500 k-points, 4 steps): 14 s on 4 vCPUs (Intel Xeon).", "PBEsol single point with band energies (8 atoms, 500 k-points, bands at 91 k-points): 10 s on 4 vCPUs (Intel Xeon).", "Together these used 28 vCPU-minutes."]}}